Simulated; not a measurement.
{"formula": "CaV3O(PO4)3", "space_group": "P2_1", "property": "band gap", "method": {"name": "HSE06, without phonons or spin–orbit coupling", "program": "dft", "known_error": "In our tests on seven magnetic oxides of Ti or V, HSE06's gap was 0.9 to 2.2 eV wider than the measured one."}, "notes": ["HSE06 can hold up moments and open a false gap in a compound that is really a metal, as many with one d electron or a mixed valence are.", "Coordinates of k are in the reciprocal axes of the conventional cell.", "The remaining notes are on the crystal's structure and ground state.", "r²SCAN+U can choose the wrong magnetic order, or give one to a crystal that really has none.", "With a U, an order of the d orbitals can distort a crystal far more than it really does."], "caution": "The crystal's structure or ground state is in some doubt; see the notes after the results.", "structure": {"cell": {"a": 7.452, "b": 6.424, "c": 10.202, "beta": 99.99}, "sites": [["Ca", "2a", 0.1623, 0, 0.1985], ["V", "2a", 0.1486, 0.0022, 0.7984], ["V", "2a", 0.2777, 0.4955, 0.4377], ["V", "2a", 0.4993, 0.2526, 0.0001], ["P", "2a", 0.1815, 0.5033, 0.1113], ["P", "2a", 0.2377, 0.5054, 0.7639], ["P", "2a", 0.2855, 0.999, 0.5109], ["O", "2a", 0.0122, 0.0032, 0.9677], ["O", "2a", 0.1198, 0.6886, 0.7927], ["O", "2a", 0.1221, 0.3165, 0.7856], ["O", "2a", 0.1394, 0.5053, 0.255], ["O", "2a", 0.1514, 0.9951, 0.6081], ["O", "2a", 0.249, 0.1887, 0.4163], ["O", "2a", 0.2572, 0.8143, 0.414], ["O", "2a", 0.2878, 0.5173, 0.6256], ["O", "2a", 0.289, 0.304, 0.0945], ["O", "2a", 0.2897, 0.7014, 0.0933], ["O", "2a", 0.3763, 0.0027, 0.9085], ["O", "2a", 0.4189, 0.5024, 0.867], ["O", "2a", 0.4795, 0.0093, 0.5921]], "relaxed_in": "r²SCAN+U (U = 1 eV on V)", "starting_structure": "a calculated one from the Materials Project"}, "values": {"band_gap_eV": 2.37, "gap_type": "direct", "valence_top_at": "zone-boundary point k = (0.5, 0, 0)", "conduction_bottom_at": "zone-boundary point k = (0.5, 0, 0)", "least_direct_gap_eV": 2.37, "sizes_of_the_largest_moments_within_atomic_spheres_μB": {"V": 1.59}}, "ground_state": {"method": "r²SCAN+U", "program": "dft", "energy_above_hull_meV_per_atom": 16, "band_gap_eV": 0.86, "magnetic_order": "ferromagnetic", "kind_of_order_is_decided_in_this_method": false}, "notes_on_the_results": {"notes": ["Both edges belong to the majority spin.", "The conduction bands are as low at the zone-boundary point k = (0.5, 0, −0.5), to within 0.01 eV.", "The remaining notes are on the crystal's structure and ground state.", "The crystal's relaxation began in space group P2_1/m with 40 atoms in the primitive cell, and didn't keep that symmetry.", "The magnetic order is undecided, since the lowest states are too close to rank with confidence."]}, "run_times": {"this_property": ["HSE06 single point with band energies (40 atoms, 18 k-points, bands at 7 k-points, spin-polarised): 2.8 min on 16 vCPUs (AMD EPYC)."]}}